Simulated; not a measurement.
{"formula": "BaCdO2", "space_group": "Pnma", "property": "infrared spectrum", "method": {"name": "r²SCAN, from the harmonic vibrations at Γ and the Born charges", "program": "dft", "known_error": "In our tests of r²SCAN on 200 measured infrared and Raman lines of 41 crystals, half of the frequencies were within 1.6% and nine in ten within 7%, soft ones worst, but no intensity was compared with a measurement."}, "notes": ["By symmetry, the optical modes are 8Ag + 4B1g + 8B2g + 4B3g, seen in Raman spectra alone; 7B1u + 3B2u + 7B3u, seen in infrared spectra alone; and 4Au, seen in neither.", "Only a few kinds of bond are examined in naming a mode's motion, so it may also stretch others.", "The lines are at their harmonic, transverse frequencies. Stability away from Γ wasn't calculated. Intensities are areas, averaged over directions and for a mole of the formula as it's written. A relative one has the largest as 100, and is null where symmetry forbids the line. Brackets give the direction of the field that is absorbed. Only the main shares of the kinetic energy are given.", "The remaining notes are on the crystal's structure and ground state.", "The gap of an oxide of Zn, Cd, In or tetravalent Sn in r²SCAN is often half the real one."], "structure": {"cell": {"a": 6.162, "b": 3.67, "c": 11.968}, "sites": [["Ba", "4c", 0.1024, 0.25, 0.1425], ["Cd", "4c", 0.4072, 0.25, 0.8931], ["O", "4c", 0.1451, 0.25, 0.749], ["O", "4c", 0.2192, 0.25, 0.4819]], "relaxed_in": "r²SCAN", "starting_structure": "a measured one from the Crystallography Open Database"}, "values": {"infrared_active_lines": 17, "strongest_line_cm-1": 221, "its_intensity_km_per_mol": 551, "total_intensity_km_per_mol": 2573, "highest_polar_longitudinal_frequency_cm-1": 483, "lines": [{"frequency_cm-1": 51, "symmetry": "Ag", "relative_intensity": null, "raman_active": true, "kinetic_energy": "Ba 60%, Cd 33%"}, {"frequency_cm-1": 53, "symmetry": "B1g", "relative_intensity": null, "raman_active": true, "kinetic_energy": "Ba 74%, Cd 19%"}, {"frequency_cm-1": 67, "symmetry": "Au", "relative_intensity": null, "raman_active": false, "kinetic_energy": "Cd 67%, Ba 26%"}, {"frequency_cm-1": 67, "symmetry": "B1u (∥ c)", "relative_intensity": 0, "raman_active": false, "kinetic_energy": "Cd 54%, Ba 39%"}, {"frequency_cm-1": 79, "symmetry": "Au", "relative_intensity": null, "raman_active": false, "kinetic_energy": "Ba 74%, Cd 23%"}, {"frequency_cm-1": 80, "symmetry": "B3g", "relative_intensity": null, "raman_active": true, "kinetic_energy": "Ba 95%"}, {"frequency_cm-1": 87, "symmetry": "B3u (∥ a)", "relative_intensity": 1, "raman_active": false, "kinetic_energy": "Ba 58%, Cd 41%"}, {"frequency_cm-1": 88, "symmetry": "B2g", "relative_intensity": null, "raman_active": true, "kinetic_energy": "Ba 51%, Cd 48%"}, {"frequency_cm-1": 89, "symmetry": "B2u (∥ b)", "relative_intensity": 2, "raman_active": false, "kinetic_energy": "Cd 50%, Ba 45%"}, {"frequency_cm-1": 100, "symmetry": "B3g", "relative_intensity": null, "raman_active": true, "kinetic_energy": "Cd 91%"}, {"frequency_cm-1": 103, "symmetry": "Ag", "relative_intensity": null, "raman_active": true, "kinetic_energy": "Ba 66%, Cd 32%"}, {"frequency_cm-1": 105, "symmetry": "B1g", "relative_intensity": null, "raman_active": true, "kinetic_energy": "Cd 75%, Ba 20%"}, {"frequency_cm-1": 108, "symmetry": "B2g", "relative_intensity": null, "raman_active": true, "kinetic_energy": "Ba 94%"}, {"frequency_cm-1": 114, "symmetry": "B1u (∥ c)", "relative_intensity": 2, "raman_active": false, "kinetic_energy": "Ba 49%, Cd 47%"}, {"frequency_cm-1": 124, "symmetry": "Ag", "relative_intensity": null, "raman_active": true, "kinetic_energy": "Cd 60%, Ba 38%"}, {"frequency_cm-1": 128, "symmetry": "B3u (∥ a)", "relative_intensity": 3, "raman_active": false, "kinetic_energy": "Cd 56%, Ba 34%"}, {"frequency_cm-1": 132, "symmetry": "B3u (∥ a)", "relative_intensity": 9, "raman_active": false, "kinetic_energy": "Ba 52%, Cd 34%"}, {"frequency_cm-1": 132, "symmetry": "B2g", "relative_intensity": null, "raman_active": true, "kinetic_energy": "Cd 91%"}, {"frequency_cm-1": 158, "symmetry": "B2g", "relative_intensity": null, "raman_active": true, "kinetic_energy": "Ba 51%, Cd 48%"}, {"frequency_cm-1": 159, "symmetry": "B1u (∥ c)", "relative_intensity": 2, "raman_active": false, "kinetic_energy": "Ba 58%, Cd 26%, O 16%"}, {"frequency_cm-1": 179, "symmetry": "Ag", "relative_intensity": null, "raman_active": true, "kinetic_energy": "Cd 65%, Ba 30%"}, {"frequency_cm-1": 201, "symmetry": "Au", "relative_intensity": null, "raman_active": false, "kinetic_energy": "O 98%"}, {"frequency_cm-1": 204, "symmetry": "B1u (∥ c)", "relative_intensity": 67, "raman_active": false, "kinetic_energy": "O 87%", "motion": "stretches Cd–O"}, {"frequency_cm-1": 205, "symmetry": "Ag", "relative_intensity": null, "raman_active": true, "kinetic_energy": "O 97%", "motion": "stretches Cd–O"}, {"frequency_cm-1": 205, "symmetry": "B3g", "relative_intensity": null, "raman_active": true, "kinetic_energy": "O 100%"}, {"frequency_cm-1": 221, "symmetry": "B3u (∥ a)", "relative_intensity": 42, "raman_active": false, "kinetic_energy": "O 96%"}, {"frequency_cm-1": 221, "symmetry": "B2u (∥ b)", "relative_intensity": 100, "raman_active": false, "kinetic_energy": "O 92%"}, {"frequency_cm-1": 223, "symmetry": "Ag", "relative_intensity": null, "raman_active": true, "kinetic_energy": "O 93%"}, {"frequency_cm-1": 226, "symmetry": "B1g", "relative_intensity": null, "raman_active": true, "kinetic_energy": "O 94%"}, {"frequency_cm-1": 230, "symmetry": "B3u (∥ a)", "relative_intensity": 78, "raman_active": false, "kinetic_energy": "O 79%, Cd 20%", "motion": "stretches Cd–O"}, {"frequency_cm-1": 267, "symmetry": "B1u (∥ c)", "relative_intensity": 77, "raman_active": false, "kinetic_energy": "O 77%, Cd 22%", "motion": "stretches Cd–O"}, {"frequency_cm-1": 279, "symmetry": "B2g", "relative_intensity": null, "raman_active": true, "kinetic_energy": "O 95%", "motion": "stretches Cd–O"}, {"frequency_cm-1": 306, "symmetry": "B3u (∥ a)", "relative_intensity": 24, "raman_active": false, "kinetic_energy": "O 97%", "motion": "stretches Cd–O"}, {"frequency_cm-1": 314, "symmetry": "Au", "relative_intensity": null, "raman_active": false, "kinetic_energy": "O 92%", "motion": "stretches Cd–O"}, {"frequency_cm-1": 315, "symmetry": "B2u (∥ b)", "relative_intensity": 55, "raman_active": false, "kinetic_energy": "O 92%", "motion": "stretches Cd–O"}, {"frequency_cm-1": 318, "symmetry": "B2g", "relative_intensity": null, "raman_active": true, "kinetic_energy": "O 98%", "motion": "stretches Cd–O"}, {"frequency_cm-1": 335, "symmetry": "Ag", "relative_intensity": null, "raman_active": true, "kinetic_energy": "O 95%", "motion": "stretches Cd–O"}, {"frequency_cm-1": 342, "symmetry": "B1g", "relative_intensity": null, "raman_active": true, "kinetic_energy": "O 95%", "motion": "stretches Cd–O"}, {"frequency_cm-1": 343, "symmetry": "B3g", "relative_intensity": null, "raman_active": true, "kinetic_energy": "O 95%", "motion": "stretches Cd–O"}, {"frequency_cm-1": 357, "symmetry": "Ag", "relative_intensity": null, "raman_active": true, "kinetic_energy": "O 98%", "motion": "stretches Cd–O"}, {"frequency_cm-1": 411, "symmetry": "B1u (∥ c)", "relative_intensity": 0, "raman_active": false, "kinetic_energy": "O 99%"}, {"frequency_cm-1": 417, "symmetry": "B3u (∥ a)", "relative_intensity": 0, "raman_active": false, "kinetic_energy": "O 92%", "motion": "stretches Cd–O"}, {"frequency_cm-1": 429, "symmetry": "B2g", "relative_intensity": null, "raman_active": true, "kinetic_energy": "O 97%"}, {"frequency_cm-1": 466, "symmetry": "B1u (∥ c)", "relative_intensity": 5, "raman_active": false, "kinetic_energy": "O 99%", "motion": "stretches Cd–O"}, {"frequency_cm-1": 484, "symmetry": "B2g", "relative_intensity": null, "raman_active": true, "kinetic_energy": "O 96%", "motion": "stretches Cd–O"}]}, "ground_state": {"method": "r²SCAN", "program": "dft", "energy_above_hull_meV_per_atom": 0, "magnetic_order": "none"}, "notes_on_the_results": {"notes": ["The Born charges, as means over directions and each element's atoms, are 2.70 for Ba, 2.28 for Cd and −2.49 for O."]}, "run_times": {"this_property": ["r²SCAN DFPT Γ-point phonons, permittivity and Born charges with their ground state (16 atoms, 60 k-points, further k-points of its own for the field's response): 77 s on 16 vCPUs (AMD EPYC)."]}}